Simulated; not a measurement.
{"formula": "CaLu2O4", "space_group": "Pnma", "property": "point defect", "of": {"defect": "F on O's site", "site": ["O", "4c", 0.491, 0.25, 0.2858]}, "method": {"name": "HSE06 supercell at one k-point, with the atoms held where r²SCAN left them after a search in PBEsol, and corrected for its size", "program": "VASP 6.6.1, with our DFT code for the band gap and the permittivities, and pydefect 0.10.1 for the correction", "known_error": "Twenty donors' levels were 0.13 eV from measured ones on average, but the eight deeper than 0.1 eV were 0.3 off and the worst 1.2."}, "notes": ["Only the nearest neighbours are listed, so longer bonds may be left out.", "The remaining notes are on the crystal's structure and ground state.", "The gap in r²SCAN is typically 20 to 30% too narrow, by our tests."], "caution": "Some of these results are doubtful; see the notes after them.", "values": {"host_band_gap_eV": 5.35, "stable_charges": [1, 0], "further_charges_may_be_stable": true, "transition_levels": [{"charges": "+1/0", "above_valence_band_eV": null, "below_conduction_band_eV": null}]}, "structure": {"cell": {"a": 9.692, "b": 3.285, "c": 11.549}, "sites": [["Ca", "4c", 0.2454, 0.25, 0.1489], ["Lu", "4c", 0.0769, 0.25, 0.8895], ["Lu", "4c", 0.0786, 0.25, 0.3876], ["O", "4c", 0.0781, 0.25, 0.5801], ["O", "4c", 0.2866, 0.25, 0.8185], ["O", "4c", 0.3685, 0.25, 0.5214], ["O", "4c", 0.491, 0.25, 0.2858]], "relaxed_in": "r²SCAN", "starting_structure": "a measured one from the Crystallography Open Database"}, "ground_state": {"method": "r²SCAN", "program": "our DFT code", "energy_above_hull_meV_per_atom": 32, "magnetic_order": "none"}, "notes_on_the_results": {"notes": ["Charges from +1 to −1 were calculated, in a supercell of 84 atoms whose images lie 9.7 Å apart. There, at one mean-value k-point, away from Γ, VASP relaxed twelve defect structures with PBEsol, and then, with r²SCAN, the best at each charge that the defect held. A relaxation stops, often at its first step in the second functional, once it is predicted to gain under 4 meV more in the first or 8 meV in the second, and that gain is counted. One that runs out of steps may have up to 50 meV left. The size correction (after Kumagai and Oba) uses a static permittivity of 18 to 48 by axis. Of three sites it is on the one that is lowest at a charge of +1, by 0.09 and 0.36 eV in PBEsol. Its other charges were started only there, and on another site its levels may differ. Of the four sites that O has, only three were calculated.", "VASP then ran HSE06 on two of the defect's structures and on the perfect cell, with the atoms held. Those are the states that were stable in r²SCAN or might become so, and the hybrid hasn't tested any other charge. The valence-band top is the perfect cell's highest level, moved by r²SCAN's step from its k-point to the true top, and the gap of 5.3 eV is HSE06's by our DFT code.", "As the Fermi level rises through the gap, the defect's charge goes from +1 to 0. (+1/0) isn't settled: at a charge of 0, the search for a trapped electron found only one that has at most a quarter of its orbital on any one atom, and whose depth this method can't give. Such a carrier can still be a small polaron that one atom shares with its neighbours. By r²SCAN or r²SCAN+rVV10, with the self-interaction taken out, most that we examined had over two thirds of their orbital on seven atoms. It isn't known whether the defect can turn negative.", "Counting from the valence-band top, the study from r²SCAN's energies, in the same gap, has (+1/0) not settled.", "At a charge of +1, it has 3 Lu at 2.26 to 2.31 Å and 1 Ca at 2.67 Å, where O had 3 Lu at 2.14 to 2.17 Å and 1 Ca at 2.58 Å.", "In HSE06 some of the charge is in a band at a charge of 0, so that state is left out.", "At a charge of −1 the extra electrons spread widely from each of the search's usual starting structures that settled in PBEsol, whose conduction band lies too low. So four distorted starting structures were relaxed again at a k-point where that band lies 0.70 eV higher. None gave a settled structure with those electrons localised in the gap. A DX centre isn't ruled out.", "These further numbers aren't settled. A state at a charge of 0 isn't counted, since some of the charge is in a band. If it is counted, then by HSE06's own states, at +1 and 0, (+1/0) lies 0.08 eV inside the conduction band. The energy of an electron in a wide orbital depends on the cell. At its one k-point, the perfect crystal's lowest empty level lies 0.31 eV above the conduction-band bottom, and the electron gains up to 0.12 eV by exchange with itself.", "HSE06 often makes so wide a gap too narrow, by a few tenths of an eV or, in the widest, by over 2 eV, so levels may lie further from one edge or both than is given, and one just inside the true gap may be missed."]}, "run_times": {"this_property": ["Our DFT code, r²SCAN single point (28 atoms, 24 k-points): 21 s on 4 vCPUs (Intel Xeon 6975P-C).", "Our DFT code, HSE06 single point (28 atoms, 12 k-points): 70 s on 16 vCPUs (Intel Xeon).", "Our DFT code, r²SCAN single point with band energies (28 atoms, 81 k-points, bands at 4 k-points): 30 s on 4 vCPUs (Intel Xeon 6975P-C).", "Our DFT code, r²SCAN DFPT Γ-point phonons, permittivity and Born charges with their ground state (28 atoms, 24 k-points, further k-points of its own for the field's response): 1.8 min on 16 vCPUs (AMD EPYC).", "pydefect, finite-size charge corrections, 19 runs: 2 to 5 s each on 4 vCPUs, summing to 53 s.", "Its runs, timed or not, include those on the perfect crystal, and the semilocal search for the defect's structures."]}}